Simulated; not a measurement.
{"formula": "DyHoO2Te", "space_group": "P2_1/m", "property": "band gap", "method": {"name": "HSE06, without phonons or spin–orbit coupling, but for the values that name the coupling", "program": "our DFT code", "known_error": "In our tests on six semiconductors with 4f electrons in the core, HSE06's gap was narrower than the measured one, mostly an edge of absorption, by 0.35 eV on average and by up to 0.6."}, "notes": ["HSE06's band edges were sought on its k-mesh, at points where the ground state's bands lie at or near their edges, and where its own levels pointed to a narrower gap. So a place that symmetry doesn't fix is usually taken from those bands, and is only rough.", "Real 4f levels can lie within the gap, and absorb light below it.", "Coordinates of k are in the reciprocal axes of the conventional cell.", "The remaining notes are on the crystal's structure and ground state.", "Dy and Ho are calculated as trivalent, with their 4f electrons held in the core, so those moments and levels are left out. Their PAW files are pslibrary's, regenerated with an added f projector that was set by agreement with VASP.", "The ground state's values with spin–orbit coupling are our DFT code's without it, plus the changes that VASP finds in r²SCAN, since our DFT code can't add it with our PAW files that hold 4f electrons in the core."], "caution": "The crystal's structure or ground state is in some doubt; see the notes after the results.", "values": {"band_gap_eV": 2.64, "gap_type": "indirect", "valence_top_at": "near k = (0.24, 0, −0.1)", "conduction_bottom_at": "near k = (0.5, 0.44, −0.5)", "least_direct_gap_eV": 3.19, "least_direct_gap_at": "zone-boundary point k = (0.5, 0, 0)", "band_gap_with_spin_orbit_eV": 2.53, "least_direct_gap_with_spin_orbit_eV": 3.1}, "structure": {"cell": {"a": 6.74, "b": 4.039, "c": 7.683, "beta": 106.46}, "sites": [["Dy", "2e", 0.1675, 0.25, 0.4213], ["Ho", "2e", 0.1617, 0.25, 0.9114], ["O", "2e", 0.9814, 0.25, 0.6233], ["O", "2e", 0.9928, 0.25, 0.1206], ["Te", "2e", 0.5474, 0.25, 0.2594]], "relaxed_in": "r²SCAN", "starting_structure": "a calculated one from the Alexandria database"}, "ground_state": {"method": "r²SCAN", "program": "our DFT code", "energy_above_hull_meV_per_atom": 0, "band_gap_eV": 2.26, "band_gap_with_spin_orbit_eV": 2.15, "magnetic_order_without_4f_moments": "none"}, "notes_on_the_results": {"notes": ["The gap with spin–orbit coupling is HSE06's, less the 0.11 eV that the coupling takes from the gap in VASP's r²SCAN on this structure. That is only an estimate, and may be too wide, since VASP's band edges weren't searched for. The least direct gap with it is estimated in the same way. The coupling can't be added in our DFT code, since our PAW files with 4f electrons in the core are only scalar-relativistic.", "The remaining notes are on the crystal's structure and ground state.", "The ground state's band edges weren't searched for again with spin–orbit coupling, so its gap with that may be too wide."]}, "run_times": {"this_property": ["Our DFT code, HSE06 single point with band energies (10 atoms, 50 k-points, bands at 7 k-points): 3.1 min on 16 vCPUs (Intel Xeon)."]}}